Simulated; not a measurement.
{"subject": "Segregation of S to the coincidence interface of Cu(111) with N-terminated WC-type TaN(0001)", "series": ["Guests at the coincidence interface of Cu(111) with N-terminated WC-type TaN(0001), in which the guest changes", "S at the interfaces of Cu (fcc), in which the other material or the faces that meet changes"], "method": "Plane-wave PAW r²SCAN, at a cutoff of 510 eV, with no spin–orbit coupling, zero-point energy or entropy. The periodic cell has 147 sites and one guest for every 0.66 nm² of the interface, 8.8 Å from its images. Its size is fixed, and its second interface, whose atoms are held, is 14.0 Å away across the Cu. The learned potential PET-MAD proposed forms at the interface from 50 starts. r²SCAN relaxed 5 of those forms, mostly the likeliest to be lowest. The perfect crystal, in a cell of 108 sites, was searched likewise. The starts had the guest both on sites and in holes, and an atom that it replaces goes to the perfect crystal. A guest beside a vacancy wasn't tried, and a large one may lie lower there. Nor was it tried on the sites of the TaN or inside that, where it may lie lower. Relaxations ran to 0.015 eV/Å, looser than the program's default, on 6 k-points with a Gaussian smearing of 0.25 eV. Each energy is a single point on 35 k-points, at a smearing of 0.15 eV, with a search for lower electronic states, extrapolated to no smearing. In those the program solves a few k-points and interpolates to the rest, which isn't its default, and the search's trials take a coarser mesh. The other cells' meshes are about as dense. The other methods are such single points on r²SCAN's lowest structures, scaled to their own volume of Cu: PBEsol (480 eV, lengths × 0.9964) and RPBE (480 eV, lengths × 1.0269). Neighbours are an element's atoms up to 1.25 times as far as its nearest. A segregation energy is a form's energy less that of the guest's lowest form in the perfect crystal, so a negative one means that the interface binds it. Whether the guest would dissolve or precipitate isn't tested.", "known_errors": "In our tests on 6 cases at interfaces, twice the area moved the lowest segregation energy by 0.04 eV on average (8% of the mean size, and at most 0.11 eV), and the change in the work of separation by 0.07 eV on average (8% of the mean size, and at most 0.18 eV). Harder searches on other potentials found a form over 0.05 eV lower, in the bulk or at the interface, in none of 20 random cases, and on the faces in 4 of 20. None of those tests had a compound wire or SiO2. ", "lab_check": "Too few measurements could be compared to pass or fail our segregation energies at interfaces. Against the only one, a loosely measured enthalpy at Al's interface with Al₂O₃, r²SCAN bound the guest too weakly, by 57% of the measured size.", "clean_interface": {"method": "r²SCAN", "surface_cells_of_wire_and_partner": [4, 3], "angle_between_their_shortest_lattice_vectors_deg": 30.0, "wire_strain_percent": 0, "partner_principal_strains_percent": [-0.6, -0.6], "wire_thickness_A": 14.0, "partner_thickness_A": 9.9, "wire_atoms_in_a_full_layer": 12, "wire_atoms_added_at_the_interface": 0, "wires_outer_layers": [{"atoms": 12, "spacing_from_the_partners_first_layer_A": 1.65}], "pairs_across_the_interface": {"Cu-N": {"shortest_A": 1.88, "within_2.44_A": {"pairs_per_nm2": 31.6, "mean_A": 2.1}}, "Cu-Ta": {"shortest_A": 2.92, "within_3.62_A": {"pairs_per_nm2": 40.6, "mean_A": 3.34}}}, "work_of_parting_one_layer_within_the_wire_J_m2": 3.32, "found_by": "learned potentials' searches over translations and the number of the wire's atoms, with the lowest forms relaxed in r²SCAN. The orientation and termination were chosen, and the interface was kept sharp."}, "in_the_perfect_crystal": [{"form": "in place of Cu", "r²SCAN": {"site_without_the_guest": {"neighbours": "12 Cu at a mean 2.53 Å", "Voronoi_volume_A3": 11.4}, "guest_to_neighbours_A": {"Cu": [2.55, 2.55, 2.56, 2.56, 2.56, 2.56, 2.57, 2.57, 2.57, 2.57, 2.57, 2.57]}, "guest_Voronoi_volume_A3": 11.9, "largest_move_of_the_host_A": 0.04, "guest_Bader_charge_e": -0.75}}, {"form": "interstitial", "r²SCAN": {"nearest_site_of_the_clean_cell_A": 1.49, "guest_to_neighbours_A": {"Cu": [2.08, 2.13, 2.13, 2.14, 2.14, 2.23]}, "guest_Voronoi_volume_A3": 9.6, "largest_move_of_the_host_A": 0.59, "guest_Bader_charge_e": -0.79, "above_the_lowest_eV": 1.96}}], "at_the_interface": [{"form": "in place of Cu, 1.0 Å from the plane (the tightest site)", "such_places_per_nm2": 4.52, "r²SCAN": {"site_without_the_guest": {"neighbours": "1 N at a mean 1.88 Å and 9 Cu at a mean 2.50 Å", "Voronoi_volume_A3": 10.5}, "guest_to_neighbours_A": {"N": [1.73]}, "guest_Voronoi_volume_A3": 10.7, "largest_move_of_the_host_A": 0.04, "guest_Bader_charge_e": -0.15, "segregation_energy_eV": -0.05}}, {"form": "in place of Cu, 2.9 Å from the plane", "such_places_per_nm2": 13.55, "r²SCAN": {"site_without_the_guest": {"neighbours": "12 Cu at a mean 2.53 Å", "Voronoi_volume_A3": 11.4}, "guest_to_neighbours_A": {"Cu": [2.32, 2.43, 2.46, 2.5, 2.51, 2.52, 2.58, 2.6, 2.61, 2.64, 2.77, 2.81]}, "guest_Voronoi_volume_A3": 11.7, "largest_move_of_the_host_A": 0.11, "guest_Bader_charge_e": -0.75, "segregation_energy_eV": 0.07}}, {"form": "in place of Cu, 1.4 Å from the plane", "such_places_per_nm2": 13.55, "r²SCAN": {"site_without_the_guest": {"neighbours": "2 N at a mean 2.13 Å, 9 Cu at a mean 2.54 Å and 3 Ta at a mean 3.39 Å", "Voronoi_volume_A3": 10.9}, "guest_off_that_site_A": 0.69, "guest_to_neighbours_A": {"Cu": [2.2, 2.23, 2.27, 2.42, 2.5, 2.54, 2.63, 2.69], "N": [2.74, 2.78, 3.33]}, "guest_Voronoi_volume_A3": 11.5, "largest_move_of_the_host_A": 0.24, "guest_Bader_charge_e": -0.65, "segregation_energy_eV": 0.17}}, {"form": "in place of Cu, 2.8 Å from the plane (the roomiest site)", "such_places_per_nm2": 4.52, "r²SCAN": {"site_without_the_guest": {"neighbours": "12 Cu at a mean 2.54 Å", "Voronoi_volume_A3": 11.5}, "guest_to_neighbours_A": {"Cu": [2.37, 2.37, 2.38, 2.55, 2.56, 2.57, 2.58, 2.6, 2.6, 2.84, 2.84, 2.85]}, "guest_Voronoi_volume_A3": 12.1, "largest_move_of_the_host_A": 0.07, "guest_Bader_charge_e": -0.72, "segregation_energy_eV": 0.27}}, {"form": "interstitial, 1.9 Å from the plane", "such_places_per_nm2": 4.52, "r²SCAN": {"nearest_site_of_the_clean_cell_A": 1.75, "guest_to_neighbours_A": {"Cu": [2.13, 2.14, 2.14, 2.14, 2.14, 2.15], "N": [2.82]}, "guest_Voronoi_volume_A3": 9.6, "largest_move_of_the_host_A": 0.41, "guest_Bader_charge_e": -0.77, "segregation_energy_eV": 1.86}}], "lowest_form": {"segregation_energy_eV": {"r²SCAN": -0.05, "PBEsol": -0.15, "RPBE": -0.01}, "agreement": "In PBEsol the interface binds the guest. In r²SCAN and RPBE the value is within 0.05 eV of zero. They span 0.14 eV, or 93% of the largest."}, "cohesion": {"method": "The cell is parted between its two materials by 13 Å of vacuum, with a dipole correction, and relaxed. The change in the work of separation is the guest's energy on the faces less that in its lowest form at the interface (Rice and Wang's measure), so a positive one strengthens it and a negative one embrittles it. This is ideal brittle parting, with no plasticity, and it matters only as far as the guest gathers there. r²SCAN relaxed 5 forms on the faces, all but one from the potential. The two materials stay joined at the cell's second interface.", "lab_check": "This sort missed its lab check, of the sign of a guest's effect on adhesion. With the guest in the lowest form that counted on either face, r²SCAN (in some cases r²SCAN+rVV10) had the right sign in 12 of 13 cases where it lowers a measured adhesion, and in 6 of 11 where it raises one (3 of 11 before we found values on oxides' faces unsound, and stopped counting them). With the guest kept on the wire's face those were 9 of 13 and 9 of 11. Most of the measurements are loose, and a bare face can be far more reactive than a real one.", "doubts": ["Some of these results are doubtful; see the notes after them."], "with_the_guest_on_the_face_of_the_wire": {"form": "added, 1.6 Å beyond the outermost plane of the face of Cu", "r²SCAN": {"guest_to_neighbours_A": {"Cu": [2.21, 2.21, 2.21]}, "largest_move_of_the_host_A": 0.12, "guest_Bader_charge_e": -0.64, "change_in_work_function_eV": 0.3, "segregation_energy_eV": -2.22}, "change_in_work_of_separation_eV_per_guest": {"r²SCAN": -2.16, "PBEsol": -1.81, "RPBE": -1.97}, "at_this_coverage": {"r²SCAN": {"J_m2": -0.52, "percent_of_the_clean_work": -21.9}}, "agreement": "The methods agree on the sign. In r²SCAN, PBEsol and RPBE it lowers the work of separation of the interface. They span 0.35 eV, or 16% of the largest."}, "with_the_guest_on_the_face_of_the_other_material": {"form": "added, on an atom of Ta that has come out through the N layer of the face of TaN", "r²SCAN": {"guest_to_neighbours_A": {"Ta": [2.18]}, "largest_move_of_the_host_A": 0.13, "guest_Bader_charge_e": -0.73, "change_in_work_function_eV": 2.75, "segregation_energy_eV": -2.15}, "change_in_work_of_separation_eV_per_guest": {"r²SCAN": -2.1, "PBEsol": -1.47, "RPBE": -2.35}, "at_this_coverage": {"r²SCAN": {"J_m2": -0.51, "percent_of_the_clean_work": -21.3}}, "agreement": "The methods agree on the sign. In r²SCAN, PBEsol and RPBE it lowers the work of this parting, which isn't the easiest. They span 0.88 eV, or 37% of the largest."}, "notes_on_the_results": {"doubts": ["Relaxed again without the guest, the host of the form on the TaN ends in another form, 0.75 eV below the clean parted cell in r²SCAN. The guest's energies there count from that host. If it takes that form only once the guest has gone, they're too high by as much.", "In r²SCAN, on the faces, the cell without the guest is magnetic, which may be an artefact.", "So its faces are metastable, and the value of a guest that disturbs them is unsure by up to about 1.1 eV."]}}, "structure": {"about": "The lowest form at the interface, relaxed in r²SCAN, in Å, from the guest outwards. The interface is normal to z.", "cell": [[7.585, 4.379, 0.0], [-7.585, 4.379, 0.0], [0.0, 0.0, 23.935]], "atoms": "S 0.00 0.00 0.00; N 0.00 0.00 1.73; Cu -1.25 -2.15 0.05; Cu 2.49 0.00 0.05; Cu -1.24 2.16 0.05; Cu 0.01 -1.48 -2.07; Cu -1.29 0.74 -2.07; Cu 1.28 0.76 -2.07; Cu 1.31 -2.26 0.06; Cu -2.61 0.00 0.06; Cu 1.30 2.26 0.06; N 2.52 -1.46 1.64; N 0.00 2.91 1.64; N -2.52 -1.45 1.64; N 0.00 -2.91 1.63; N 2.52 1.46 1.63; N -2.53 1.46 1.63; Ta 1.71 0.00 2.91; Ta -0.86 1.48 2.91; Ta -0.85 -1.48 2.91; Cu -2.55 -1.47 -2.02; Cu 2.55 -1.47 -2.02; Cu 0.00 2.95 -2.02; Cu -1.26 -0.73 -4.09; Cu 1.27 -0.73 -4.09; Cu 0.00 1.47 -4.09; Cu -1.26 -3.62 -2.06; Cu -2.50 2.91 -2.06; Cu 3.77 0.72 -2.06; Cu 1.25 -3.65 -2.06; Cu -3.78 0.75 -2.06; Cu 2.54 2.91 -2.06; Cu 3.82 -2.14 0.07; N 0.00 0.00 4.38; Cu 3.82 2.15 0.07; Ta 1.68 -2.91 2.89; Ta 1.68 2.91 2.89; Ta -3.37 0.00 2.89; Cu 0.00 -2.92 -4.13; Cu -5.06 0.00 -0.14; Cu -2.53 1.47 -4.13; Cu 5.06 0.00 -0.13; Cu 2.54 1.46 -4.13; N 2.53 -1.46 4.38; N 2.53 1.46 4.38; N 0.00 -2.92 4.38; N 0.00 2.92 4.38; N -2.53 -1.46 4.38; N -2.53 1.46 4.38; Ta 4.21 -1.46 2.90; Ta 4.21 1.46 2.90; N 5.06 0.00 1.74; N -5.06 0.00 1.75; Cu -3.79 -0.72 -4.11; Cu 2.53 -2.92 -4.11; Cu -2.53 -2.91 -4.11; Cu 3.80 -0.74 -4.11; Ta 1.68 0.00 5.81; Ta -0.84 -1.46 5.81; Ta -0.84 1.46 5.81; Cu 0.00 0.00 -6.17; Cu -1.26 2.19 -6.17; Cu -1.27 -2.18 -6.17; Cu 2.53 0.00 -6.17; Cu 1.26 -2.18 -6.17; Cu -2.52 0.00 -6.17; Cu 1.26 2.19 -6.17; N -5.06 0.00 4.39; N 5.06 0.00 4.40; Ta 1.68 -2.92 5.81; Ta 1.68 2.92 5.81; Ta -3.37 0.00 5.81; N 0.00 0.00 7.22; Ta 4.21 1.46 5.81; Ta 4.21 -1.46 5.81; Ta 6.74 0.00 2.90; Cu 7.53 0.00 0.07; Cu 0.00 -4.38 -6.18; Cu -3.79 2.19 -6.17; Cu -3.80 -2.19 -6.18; Cu -6.32 -0.73 -4.11; Cu 6.33 -0.72 -4.11; N 2.53 1.46 7.22; N 0.00 -2.92 7.22; N 2.53 -1.46 7.23; N -2.53 1.46 7.22; N 0.00 2.92 7.23; N -2.53 -1.46 7.23; Cu 5.06 0.00 -6.18; Cu -5.06 0.00 -6.18; Cu -0.01 -1.47 -8.24; Cu -1.27 0.74 -8.24; Cu 1.27 0.73 -8.24; Cu 2.53 -1.46 -8.22; Cu 0.00 2.92 -8.22; Cu -2.53 -1.46 -8.22; N 5.05 0.00 7.22; N -5.06 0.00 7.22; Ta 1.69 0.00 8.71; Ta -0.85 -1.46 8.71; Ta -0.85 1.46 8.71; Ta 6.74 0.00 5.81; Cu 3.79 0.73 -8.24; Cu 2.52 2.91 -8.24; Cu -2.53 2.91 -8.24; Cu 1.26 -3.64 -8.24; Cu -1.26 -3.65 -8.24; Cu -3.79 0.73 -8.24; Ta 1.68 2.92 8.71; Ta 1.68 -2.92 8.71; Ta -3.37 0.00 8.71; Ta 4.21 -1.46 8.71; Ta 4.21 1.46 8.71; N 0.00 0.00 9.86; Cu 1.27 -0.75 -10.28; Cu -1.29 -0.73 -10.28; Cu 0.01 1.47 -10.28; N 2.53 1.46 9.97; N 0.00 -2.92 9.97; N -2.53 1.46 9.97; N 2.53 -1.46 9.98; N 0.00 2.92 9.98; N -2.53 -1.46 9.98; Cu 2.53 1.46 -10.35; Cu 0.00 -2.92 -10.35; Cu -2.53 1.46 -10.35; Cu 3.77 -0.73 -10.28; Cu -1.26 3.63 -10.28; Cu -2.52 -2.90 -10.28; Cu 1.24 3.65 -10.28; Cu 2.54 -2.90 -10.28; Cu -3.79 -0.75 -10.28; Ta 6.74 0.00 8.71; N 5.05 0.00 9.86; N -5.06 0.00 9.86; Cu 0.00 0.00 11.74; Cu 2.47 0.00 11.53; Cu -1.24 2.14 11.53; Cu -1.24 -2.14 11.53; Cu 1.29 2.24 11.53; Cu 1.29 -2.24 11.53; Cu -2.59 0.00 11.53; Cu 3.82 2.14 11.53; Cu 3.82 -2.14 11.53; Cu 5.05 0.00 11.74; Cu -5.06 0.00 11.74; Cu 7.53 0.00 11.53"}, "run_times": ["relaxations with the learned potential PET-MAD, which propose the guest's sites, 3 runs (108 to 147 atoms): 130 to 433 s each on 16 vCPUs (AMD EPYC).", "r²SCAN relaxation, 11 runs (108 to 148 atoms): 95 to 1,320 s each on 8 vCPUs (AMD EPYC, Intel Xeon).", "r²SCAN single point, with a search for lower electronic states, in the DFT code, 10 runs (108 to 148 atoms): 35 to 194 s each on one H200.", "r²SCAN single point, with a search for lower electronic states, in the DFT code, 4 runs (109 to 148 atoms): 36 to 206 s each on one H100.", "PBEsol stresses of the perfect crystal, for its lattice, in the DFT code (1 atoms): 4 s on 16 vCPUs (AMD EPYC).", "PBEsol single point, with a search for lower electronic states, in the DFT code, 6 runs (108 to 148 atoms): 22 to 58 s each on one H200.", "RPBE stresses of the perfect crystal, for its lattice, in the DFT code (1 atoms): 5 s on 16 vCPUs (AMD EPYC).", "RPBE single point, with a search for lower electronic states, in the DFT code, 5 runs (108 to 148 atoms): 25 to 104 s each on one H200.", "RPBE single point, with a search for lower electronic states, in the DFT code (108 atoms): 30 s on one H100.", "PBEsol single point, with a search for lower electronic states, in the DFT code, 2 runs (147 to 148 atoms): 844 to 968 s each on 16 vCPUs (AMD EPYC, Intel Xeon).", "RPBE single point, with a search for lower electronic states, in the DFT code, 2 runs (147 to 148 atoms): 932 to 1,751 s each on 16 vCPUs (AMD EPYC, Intel Xeon).", "r²SCAN relaxation, in which at least one calculation stopped for want of memory: 234 s on 8 vCPUs (AMD EPYC).", "r²SCAN relaxation (147 atoms): 21 s on one H200.", "r²SCAN relaxation, 5 runs (147 to 148 atoms): 402 to 1,026 s each on 16 vCPUs (AMD EPYC, Intel Xeon).", "r²SCAN relaxation (147 atoms): 50 s on one H100.", "PBEsol single point, with a search for lower electronic states, in the DFT code (147 atoms): 1,395 s on 32 vCPUs (Intel Xeon).", "RPBE single point, with a search for lower electronic states, in the DFT code (147 atoms): 2,606 s on 32 vCPUs (Intel Xeon)."]}